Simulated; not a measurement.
{"formula": "CsAg2Br2Cl", "space_group": "Cmcm", "property": "relaxed structure and formation energy", "method": {"name": "r²SCAN+rVV10", "program": "dft"}, "notes": ["A learned potential took the relaxation's first steps, and DFT finished it. No distortion of lower symmetry was looked for, except any that an order of spins or orbitals brings, so the crystal may be unstable against one.", "The hull is built from a list of measured and predicted phases of these elements, in the same method. Most of those were relaxed by a learned potential and then loosely by DFT, which in a few left the potential's cell as it was.", "In our tests the cohesive energies of 22 transition metals missed by 0.4 eV per atom on average, and a compound carries its elements' errors in proportion.", "The formation energy is relative to bcc Cs, fcc Ag, solid Br₂ and Cl₂ molecules.", "Our list of phases has no other structure of this formula, so none was compared.", "r²SCAN+rVV10 puts Cu's and Ag's filled d levels too high, so such a compound's gap is typically 1 to 2 eV too narrow, and can close."], "structure": {"cell": {"a": 10.578, "b": 12.245, "c": 5.796}, "sites": [["Cs", "4c", 0, 0.2022, 0.25], ["Ag", "8e", 0.3232, 0, 0], ["Br", "8g", 0.1988, 0.8555, 0.25], ["Cl", "4c", 0, 0.607, 0.25]], "relaxed_in": "r²SCAN+rVV10", "before_relaxation": {"source": "a calculated one from the Alexandria database", "space_group": "Cmcm", "cell": {"a": 10.485, "b": 13.909, "c": 5.868}, "sites": [["Cs", "4c", 0, 0.221, 0.25], ["Ag", "8e", 0.3167, 0, 0], ["Br", "8g", 0.2033, 0.8647, 0.25], ["Cl", "4c", 0, 0.5974, 0.25]]}}, "values": {"formation_energy_eV_per_atom": -1.035, "energy_above_hull_meV_per_atom": 36, "cohesive_energy_eV_per_atom": 2.93, "band_gap_eV": 2.65, "gap_is_direct": true, "least_direct_gap_eV": 2.65, "density_g_per_cm3": 4.81, "volume_Å3_per_atom": 31.28, "magnetic_order": "none", "dimensions_of_bonding": 3, "is_polar": false, "nearest_neighbours_Å": {"Ag–Br": 2.64, "Ag–Cl": 2.7, "Cs–Br": 3.65}, "neighbours": {"Cs": "6 Br (4 at 3.65 and 2 at 3.70 Å) and 2 Cl at 3.72 Å", "Ag": "2 Br at 2.64 Å, 2 Cl at 2.70 Å and 2 Ag at 2.90 Å [AgBr₂Cl₂ tetrahedron, angles 93 to 120°]", "Br": "2 Ag at 2.64 Å (67° apart) and 3 Cs (2 at 3.65 and 1 at 3.70 Å)", "Cl": "4 Ag at 2.70 Å and 2 Cs at 3.72 Å"}, "lowest_mixture_of_other_formulas": [{"formula": "AgBr", "space_group": "Fm-3m", "share_of_atoms": 0.667, "formation_energy_eV_per_atom": -0.436, "structure_is_from": "the Materials Project"}, {"formula": "CsCl", "space_group": "Pm-3m", "share_of_atoms": 0.333, "formation_energy_eV_per_atom": -2.341, "structure_is_from": "the Materials Project"}], "energy_above_that_mixture_meV_per_atom": 36}, "notes_on_the_results": {"notes": ["Through its 2 Br and 2 Cl, Ag shares edges with 3 Ag, and corners with 2 Ag (Ag–Cl–Ag 122°). That count leaves out Cs.", "No moments survive from a start with parallel spins.", "The band gap is direct, at Γ."], "on_the_method": {"known_error": "On compounds with a large volume per atom in our tests, it missed measured formation enthalpies by 0.06 eV per atom and volumes by 1.7% on average. Its competing phases and elements may have used any of our builds. Put on one zero, their energies agreed within 0.13 meV per atom in nine of ten, but about one magnetic run in fifty ended in another state."}}, "run_times": {"relaxation_and_ground_state": ["The learned potential PET-MAD, first guess at the structure, which DFT may not use (12 atoms): 11 s on 4 vCPUs (Intel Xeon).", "r²SCAN+rVV10 single point, 2 runs (12 atoms): 20 s (120 k-points) and 22 s (32 k-points, spin-polarised) on 4 vCPUs (Intel Xeon).", "r²SCAN+rVV10 relaxation, 2 runs (12 atoms, 32 k-points): 4 s (2 steps) and 13 s (7 steps) on 16 vCPUs.", "r²SCAN+rVV10 single point with band energies (12 atoms, 32 k-points, bands at 45 k-points): 7 s on 16 vCPUs (AMD EPYC).", "r²SCAN+rVV10 single point with band energies (12 atoms, 32 k-points, bands at 4 k-points): 20 s on 4 vCPUs (Intel Xeon).", "Together these used 11 vCPU-minutes."]}}